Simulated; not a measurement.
{"formula": "Sr2TaMoO6", "space_group": "Fm-3m", "property": "magnetocrystalline anisotropy and orbital moments", "method": {"name": "r²SCAN with spin–orbit coupling, in the projected form, by second variation", "program": "dft", "known_error": "On insulators with first-row d³ or high-spin d⁵ ions in our tests, it missed the measured anisotropy by up to 0.35 meV per magnetic atom. On eight of those in the DFT code, second variation missed by up to 0.13 meV, which was half of that crystal's measured value, and gave the wrong sign for one with a tiny anisotropy. r²SCAN has no unique form for spins that can tilt. On 60 random magnets with small cells, in the DFT code but with older PAW data and coarser k-meshes, the spin–orbit part in its multicollinear form, which we trust less, differed from the projected form's by a median of 21%, and had the other sign for 6. In the projected form, second variation came within 10% of self-consistent runs for 56 of the 58 of those that had both."}, "notes": ["These values belong to the calculated collinear order, which may well not be the real one, and another order would have others.", "With so heavy an element, second variation can be a third off a self-consistent result.", "With 4d and 5d ions we have set three insulators against measurements, whose sizes are uncertain by a factor of two or three. For SrRu₂O₆ and NaOsO₃ r²SCAN gave the measured easy axis, but a smaller size, by up to about five times, or fifteen with canting left out. For (NH₄)₂ReF₆, with rubidium standing in for its ammonium, it gave about twice the size that a powder's susceptibility suggests, and the other sign.", "The anisotropy is for 0 K, and includes the dipolar energy. We haven't tested the orbital moments against measurements.", "The remaining notes are on the crystal's structure and ground state.", "The gap in r²SCAN+U may be too narrow, but a U on Mo or W can also open a gap in a crystal that is really a metal.", "r²SCAN+U can choose the wrong magnetic order, or give one to a crystal that really has none."], "caution": "Some of these results are doubtful; see the notes after them.", "structure": {"cell": {"a": 8.101}, "sites": [["Sr", "8c", 0.25, 0.25, 0.25], ["Ta", "4a", 0, 0, 0], ["Mo", "4b", 0.5, 0.5, 0.5], ["O", "24e", 0.2433, 0, 0]], "relaxed_in": "r²SCAN+U (U = 2.7 eV on Mo)", "starting_structure": "a calculated one from the Alexandria database"}, "values": {"anisotropy_constant_MJ_per_m3": 0.2, "anisotropy_energy_meV_per_magnetic_atom": 0.17, "easy_axis": "c", "direction_is_clear_of_the_known_error": false, "orbital_moments_μB": {"spins along c": {"Ta": -0.011, "Mo": -0.061}, "spins along a": {"Ta": -0.001, "Mo": -0.058}}}, "ground_state": {"method": "r²SCAN+U", "program": "dft", "energy_above_hull_meV_per_atom": 22, "magnetic_order": "antiferromagnetic"}, "notes_on_the_results": {"notes": ["In the calculated order, spins are opposed in 2/3 of the Mo–Mo pairs at 5.73 Å and in none at 8.10 Å. The real crystal's pattern can be another.", "Spin–orbit coupling is added to the collinear state by second variation. In r²SCAN the spin moments within atomic spheres are Mo ±1.49, O ±0.03 μB. This calculation leaves out the U, so its moments and gap differ from the ground state's. Without spin–orbit coupling, and on a rough k-mesh, the gap is about 0.4 eV.", "The easy axis comes out as c. Spins at right angles to it, along a, cost 0.165 meV per magnetic atom more, so K = 0.199 MJ/m³. In our tests on insulators semilocal functionals have missed by as much as this K, so which direction is easiest is in some doubt. The order has less symmetry than the crystal, and this is for the domain whose spins are reversed by the shortest step along [011] and kept by that along [110].", "In meV per magnetic atom, the energy along a less that along c is made of +0.177 from spin–orbit coupling in second variation and −0.012 from the dipolar fields between the atoms (without a sample's shape). Half the change in each element's spin–orbit energy is Sr +0.001, Ta +0.030, Mo +0.168, O −0.003. That splits what two elements cause together equally between them, and would add up to the first part if second order were exact.", "Orbital moments are means over a site's atoms, projected on orthogonalised (Löwdin) atomic orbitals, in second variation, and positive where parallel to the atom's spin.", "The dipolar part is summed over the spin density of the run without spin–orbit coupling. It leaves out each atom's field on itself, taking an atom to be all the points that lie nearest to it.", "In its projected form, r²SCAN sees the spin density only along the direction that is being tested, so a tilt of the spins away from that direction has no exchange field.", "The finest k-mesh has 512 points, with a smearing of 0.05 eV. The directions are compared by their free energies at that smearing. The PAW data and the cutoff, of 594 eV, are the defaults of the DFT code.", "The remaining notes are on the crystal's structure and ground state.", "The crystal lies 22 meV per atom above another structure of this formula, one from Alexandria in space group P2_1/c."]}, "run_times": {"this_property": ["r²SCAN single point, 2 runs (20 atoms, spin-polarised): 21 s (32 k-points) and 22 s (64 k-points) on 4 vCPUs (Intel Xeon).", "NumPy and SciPy, dipolar sum over the spin density: 14 s on 4 vCPUs (Intel Xeon).", "r²SCAN single point with force-theorem magnetic anisotropy, continued from the converged state, 2 runs (20 atoms, 64 k-points, spin-polarised): 92 s and 4.0 min (512-point k-mesh for the non-self-consistent bands) on 4 vCPUs (Intel Xeon).", "Together these used 26 vCPU-minutes."]}}